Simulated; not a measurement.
{"formula": "Ba3Mg2As4", "space_group": "C2/m", "property": "lattice thermal conductivity", "of": {"temperature_K": 300}, "method": {"name": "the phonons' Boltzmann equation with three-phonon, four-phonon and isotope scattering but none by electrons, and wave-like tunnelling between branches, on forces from r²SCAN+rVV10", "program": "The DFT code, phono3py 4.13 and FourPhonon 1.3, with our own scripts for the force constants", "known_error": "In our test of r²SCAN near 300 K on 44 crystals that are bonded in three dimensions, it lay typically 13% above single crystals' measured values and 50% above polycrystals', and one in ten was off by a factor of 2. None of those was a metal or a magnet, or held hydrogen."}, "notes": ["The crystal is taken as perfectly ordered, and any mixing of its elements on one kind of site, as in a solid solution, would usually lower the conductivity, and greatly if their masses differ widely.", "The conductivity is a mean over directions, for the perfect lattice as it is at 0 K, whether or not that survives to this temperature.", "The force constants were fitted to the forces in 158 randomly displaced supercells, without the long-range forces of Born charges, which need a gap.", "The strongest bonds set the cubic forces' share, which says little of a loosely held atom.", "The carriers' medians are weighted by the heat that each mode carries, and that of the free path needn't be the product of the other two. These medians follow whichever modes still carry the heat, so more scattering can raise them.", "Branches are counted from the lowest at each wavevector.", "The phonons' mesh has 1,350 wavevectors, and a listed mode's share of the heat is that of all its equivalent wavevectors together. The modes nearest Γ also stand for the longer waves that the mesh misses, so their shares, and those of the lowest frequencies, depend on the mesh.", "Tunnelling between branches is in the conductivity, and is left out of the shares of the heat and of the medians.", "An element's sites are numbered in the order in which the structure lists them.", "The heat capacity and the diffusivity too are the vibrations' alone.", "The supercells' electrons are smeared by 0.2 eV, which weakens any anomaly that comes from the Fermi surface.", "Wavevectors q are in the reciprocal axes of the conventional cell."], "caution": "The crystal's structure or ground state is in some doubt; see the notes after the results.", "values": {"conductivity_W_per_m_K": 2.3, "conductivity_by_axis_W_per_m_K": {"a": 2.0, "b": 3.2, "c": 1.8}, "principal_conductivities_W_per_m_K": [1.7, 2.0, 3.2], "isotopically_pure_conductivity_W_per_m_K": 2.4, "conductivity_in_100_nm_grains_W_per_m_K": 1.7, "conductivity_by_axis_within_one_100_nm_grain_W_per_m_K": {"a": 1.4, "b": 2.4, "c": 1.2}, "frequency_below_which_heat_is_carried_in_100_nm_grains_cm-1": {"50%": 55, "90%": 109}, "percent_of_heat_by_the_lowest_three_branches_in_100_nm_grains": 60, "lattice_thermal_diffusivity_mm2_per_s": 1.7, "isochoric_heat_capacity_MJ_per_m3_K": 1.35, "heat_carriers": {"median_free_path_nm": 23, "median_speed_km_per_s": 2.0, "median_lifetime_ps": 11, "percent_of_heat_capacity_that_carries_half_the_heat": 1.4}, "frequency_below_which_heat_is_carried_cm-1": {"50%": 44, "90%": 100}, "percent_of_heat_by_frequency_cm-1": {"0 to 20": 17, "20 to 40": 28, "40 to 60": 22, "60 to 80": 14, "80 to 100": 10, "100 to 120": 5, "over 120": 5}, "percent_of_heat_by_branch": {"1": 23, "2": 20, "3": 27, "4": 4, "5": 3, "6": 2, "7 to 27": 21}, "modes_that_carry_the_most_heat": [{"branch": 3, "at": "q = (0, 1/15, 0)", "equivalent_wavevectors": 2, "frequency_cm-1": 20, "speed_km_per_s": 4.0, "lifetime_ps": 96, "percent_of_heat": 3.2}, {"branch": 3, "at": "q = (0, 0, 1/9)", "equivalent_wavevectors": 2, "frequency_cm-1": 21, "speed_km_per_s": 3.9, "lifetime_ps": 53, "percent_of_heat": 1.6}, {"branch": 3, "at": "q = (1/5, 1/15, 0)", "equivalent_wavevectors": 4, "frequency_cm-1": 27, "speed_km_per_s": 4.0, "lifetime_ps": 30, "percent_of_heat": 1.6}, {"branch": 3, "at": "q = (1/5, 0, 0)", "equivalent_wavevectors": 2, "frequency_cm-1": 18, "speed_km_per_s": 4.2, "lifetime_ps": 55, "percent_of_heat": 1.6}, {"branch": 2, "at": "q = (1/5, 1/15, 0)", "equivalent_wavevectors": 4, "frequency_cm-1": 16, "speed_km_per_s": 2.5, "lifetime_ps": 63, "percent_of_heat": 1.3}, {"branch": 1, "at": "q = (0, 1/15, 1/9)", "equivalent_wavevectors": 4, "frequency_cm-1": 15, "speed_km_per_s": 2.0, "lifetime_ps": 87, "percent_of_heat": 1.2}, {"branch": 1, "at": "q = (1/5, 1/15, −1/9)", "equivalent_wavevectors": 4, "frequency_cm-1": 15, "speed_km_per_s": 2.0, "lifetime_ps": 84, "percent_of_heat": 1.2}, {"branch": 3, "at": "q = (1/5, 0, −1/9)", "equivalent_wavevectors": 2, "frequency_cm-1": 21, "speed_km_per_s": 3.8, "lifetime_ps": 39, "percent_of_heat": 1.2}], "heat_capacity_weighted_anharmonic_linewidth_percent_of_frequency": 1.5, "cubic_forces_at_classical_thermal_displacements_percent_of_harmonic": 20, "four_phonon_percent_of_heat_carrying_phonons_scattering": 9, "tunnelling_percent_of_conductivity": 4}, "structure": {"cell": {"a": 17.124, "b": 4.563, "c": 7.296, "beta": 112.28}, "sites": [["Ba", "2a", 0, 0, 0], ["Ba", "4i", 0.1403, 0, 0.5642], ["Mg", "4i", 0.3237, 0, 0.0252], ["As", "4i", 0.207, 0, 0.1822], ["As", "4i", 0.4873, 0, 0.3204]], "relaxed_in": "r²SCAN+rVV10", "starting_structure": "a calculated one, made by putting other elements into a structure from the Materials Project or the Crystallography Open Database and relaxing it with the learned potential PET-OMat"}, "ground_state": {"method": "r²SCAN+rVV10", "program": "dft", "energy_above_hull_meV_per_atom": 7, "magnetic_order": "none"}, "notes_on_the_results": {"notes": ["The direction of the lowest principal value lies 6° from c.", "In r²SCAN+rVV10 the crystal has no gap, or one of under 0.1 eV. Heat that electrons carry, which is most of a good metal's, is left out, and so is their scattering of phonons. In our test, InAs, InSb and black phosphorus, whose calculated gaps are under 0.1 eV, came within 13% of their measured conductivities. Cu, TiC and θ-TaN came within 15% of the lattice's part in published calculations that have that scattering, but W was 4 times as high. Al was about 2 to 3.5 times as high as published even without it. TiN, HfN, TaC and NbC, which were checked for their high values, were 4 to 9 times as high as published lattice parts.", "The conductivity would be 14% higher without four-phonon scattering, and 3% lower in the relaxation-time approximation.", "Our own correction for the longest sound waves, which phono3py's mesh samples poorly, gives 10% of the conductivity.", "The grains' walls are taken to scatter every phonon. The conductivity in grains includes 0.09 W/(m K) of tunnelling, which was calculated again with the walls' scattering added to the modes' widths. The values by axis within one grain include tunnelling.", "Tunnelling isn't calculated again for the mean values without four-phonon scattering and with one isotope of each element, but is held at 0.08 W/(m K).", "By the fitted force constants, the lowest optical mode at Γ is 57 cm⁻¹, moving the atoms mostly along b, with 97% of its kinetic energy on Ba (78% on Ba1 and 20% on Ba2); and the lowest mode of the waves that double the cell, at q = (1, 0, 1/2), is 41 cm⁻¹, moving the atoms mostly along b, with 54% of its kinetic energy on Ba (54% on Ba2) and 39% on As (22% on As1 and 18% on As2). A mode can be low because its atoms are heavy, so these shares needn't show which atom is held most loosely.", "A separate calculation of its harmonic spectrum, by frozen waves, found no imaginary mode at its own wavevectors.", "The remaining notes are on the crystal's structure and ground state.", "The ground state's bands, in r²SCAN+rVV10, touch or overlap only slightly, and that functional can close a real gap."]}, "run_times": {"this_property": ["Drawing of randomly displaced supercells: 2 s on 4 vCPUs (AMD EPYC).", "r²SCAN+rVV10 single point, 162 runs: from 14 s (36 atoms, 18 k-points) to 73 s (45 atoms, 40 k-points) on 16 vCPUs, summing to 63 min.", "phono3py and FourPhonon, phonon Boltzmann transport with three-phonon scattering and randomly sampled four-phonon processes, after a fit of force constants to given forces (9 atoms, 1,350 three-phonon q-points): 4.4 min on 16 vCPUs (Intel Xeon).", "Together these used 18 vCPU-hours."]}}